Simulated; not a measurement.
{"formula": "BiAlAsO6", "space_group": "P-31c", "property": "Seebeck coefficient against doping and temperature", "of": {"carriers": "holes"}, "method": {"name": "Boltzmann equation at a constant relaxation time, on HSE06's bands with spin–orbit coupling, as our own script fitted them to its levels and r²SCAN's", "program": "The DFT code and BoltzTraP2 26.3.1", "known_error": "In our tests on five undoped semimetals at 300 K, it had the wrong sign in two, and missed the measured coefficients by 8 to 79 μV/K, while it gave another, Fe₂VAl, a false gap of about 1 eV. In later tests with the DFT code on ScAs and WSi₂, whose bands overlap by over 1 eV, it had the right signs, and missed their small coefficients by up to 7 μV/K. Our only test on a doped crystal whose bands overlap by over 0.1 eV in r²SCAN was Cu₃SbSe₄, which is really a semiconductor, and there it missed measured coefficients by up to 370 μV/K."}, "notes": ["BoltzTraP2 interpolated the bands from 729 k-points that symmetry leaves distinct, and misses further points near the edges by about 9 meV.", "Each mass is that of one parabolic band with as many holes and the same conductivity or Seebeck coefficient. Those are of the holes alone, and count the undoped crystal's own among them.", "The values without an axis are for grains of all orientations side by side.", "While one sign of carrier conducts, the coefficient depends on how the relaxation time changes with energy, and not on its length. The second set of values has scattering in proportion to the density of states, which in doped crystals missed measurements by more, nearly always falling short, and sometimes had the wrong sign. Among undoped semimetals it had the measured sign in CoSi, NbP, NbAs, TaAs and ScAs, but on r²SCAN's bands not in Fe₂VAl.", "Doping only moves the Fermi level in the static crystal's bands, which is crude at 10²¹ per cm³. Phonon drag and polarons are left out, and whether the crystal can be so doped or so heated isn't calculated."], "caution": "Some of these results are doubtful; see the notes after them.", "structure": {"cell": {"a": 4.932, "c": 9.418}, "sites": [["Bi", "2b", 0, 0, 0], ["Al", "2c", "1/3", "2/3", 0.25], ["As", "2d", "2/3", "1/3", 0.25], ["O", "12i", 0.0086, 0.3755, 0.6428]], "relaxed_in": "r²SCAN", "starting_structure": "a calculated one from the Alexandria database"}, "values": {"net_doping_per_cm3": [1e+18, 1e+19, 1e+20, 1e+21], "seebeck_coefficient_microvolt_per_K": {"300 K": [4, 5, 9, 29], "600 K": [5, 5, 7, 24], "900 K": [9, 10, 11, 18]}, "seebeck_coefficient_with_scattering_by_density_of_states_microvolt_per_K": {"300 K": [7, 7, 11, 28], "600 K": [9, 9, 11, 31], "900 K": [20, 20, 21, 35]}, "seebeck_coefficient_by_axis_microvolt_per_K": {"a": {"300 K": [0, 1, 6, 33], "600 K": [2, 2, 5, 27], "900 K": [8, 8, 9, 20]}, "c": {"300 K": [8, 8, 11, 26], "600 K": [7, 8, 9, 22], "900 K": [11, 11, 12, 17]}}, "conductivity_over_relaxation_time_1e18_per_ohm_m_s": {"300 K": [120, 120, 120, 150], "600 K": [150, 150, 150, 160], "900 K": [160, 160, 160, 170]}, "conductivity_over_relaxation_time_by_axis_1e18_per_ohm_m_s": {"a": {"300 K": [86, 86, 87, 110], "600 K": [110, 110, 110, 120], "900 K": [120, 120, 120, 130]}, "c": {"300 K": [190, 190, 190, 230], "600 K": [220, 220, 220, 240], "900 K": [240, 240, 240, 250]}}, "undoped_seebeck_coefficient_microvolt_per_K": {"300 K": 4, "600 K": 4, "900 K": 9}, "undoped_seebeck_coefficient_with_scattering_by_density_of_states_microvolt_per_K": {"300 K": 7, "600 K": 9, "900 K": 20}, "undoped_seebeck_coefficient_by_axis_microvolt_per_K": {"a": {"300 K": 0, "600 K": 2, "900 K": 8}, "c": {"300 K": 8, "600 K": 7, "900 K": 11}}, "undoped_conductivity_over_relaxation_time_1e18_per_ohm_m_s": {"300 K": 120, "600 K": 150, "900 K": 160}, "undoped_conductivity_over_relaxation_time_by_axis_1e18_per_ohm_m_s": {"a": {"300 K": 86, "600 K": 110, "900 K": 120}, "c": {"300 K": 190, "600 K": 220, "900 K": 240}}, "undoped_carriers_of_each_sign_per_cm3": {"300 K": 4.4e+20, "600 K": 6.9e+20, "900 K": 9.6e+20}, "fermi_level_below_the_valence_band_top_eV": {"300 K": [0.06, 0.06, 0.06, 0.12], "600 K": [0.06, 0.06, 0.06, 0.12], "900 K": [0.06, 0.06, 0.07, 0.12]}, "conductivity_mass_in_electron_masses": {"300 K": [0.22, 0.23, 0.23, 0.27], "600 K": [0.29, 0.29, 0.29, 0.32], "900 K": [0.35, 0.35, 0.35, 0.39]}, "seebeck_mass_in_electron_masses": {"300 K": [2.8, 2.7, 2.7, 2.3], "600 K": [2.2, 2.2, 2.2, 1.9], "900 K": [1.8, 1.8, 1.8, 1.6]}, "highest_power_factor_over_relaxation_time_1e10_W_per_m_K2_s": {"300 K": 13, "600 K": 9.3, "900 K": 5.6}, "doping_at_that_power_factor_per_cm3": {"300 K": 1e+21, "600 K": 1e+21, "900 K": 1e+21}, "seebeck_coefficient_at_that_power_factor_microvolt_per_K": {"300 K": 29, "600 K": 24, "900 K": 18}, "overlap_of_these_bands_eV": 0.36}, "ground_state": {"method": "r²SCAN", "program": "dft", "energy_above_hull_meV_per_atom": 74, "magnetic_order": "none"}, "notes_on_the_results": {"notes": ["The bands are r²SCAN's, corrected by a fit to HSE06's own levels at 38 k-points. Near the edges the fit misses a point that is left out of it by about 4 meV, on average.", "The bands have an overlap of 0.36 eV, against an overlap of 0.31 eV in r²SCAN with spin–orbit coupling. A narrow gap or an overlap can change much with the method, and these results with it.", "Within 0.3 eV of their top, the valence bands have maxima at a point near k = (0.46, −0.1, 0.17) (12 valleys) and at a point near k = (0.29, 0, 0.5) (6 valleys, 0.01 eV lower). Here k is in the reciprocal axes of the conventional cell. Valleys with a barrier of under 15 meV between them count as one.", "If the real crystal has a gap, even HSE06 may leave it too narrow or closed, since the structure was relaxed without one, which can move the bonds that set it.", "The undoped crystal's own electrons and holes change the coefficient by 10 μV/K or more up to 10²¹ per cm³ at 300 K, up to 10²¹ at 600 K and up to 10²¹ at 900 K, and the second set's often at heavier doping and lower temperature too. Those values hang on the overlap, and on giving electrons and holes the same relaxation time.", "The undoped values hang on the overlap, and the coefficient above all on the assumption that electrons and holes have the same relaxation time.", "The highest power factor is sought among the dopings of 10¹⁷ to 10²¹ per cm³ that give the coefficient the carriers' own sign, and leave the Fermi level within 0.5 eV of the overlap. At 300, 600 and 900 K it is still rising at one of those limits. At 300, 600 and 900 K its coefficient is under 100 μV/K in size, so the carriers' own conduction of heat would leave a poor thermoelectric.", "The remaining notes are on the crystal's structure and ground state.", "By the formula's charges, its Bi has a partly filled s shell, so in the real crystal those ions may split into two valences and open a gap. In our tests BaBiO₃, SrBiO₃ and BiO₂ were metals with one Bi site, but had gaps in lower forms with two."]}, "run_times": {"this_property": ["r²SCAN+SOC single point with band energies, 12 runs (18 atoms, 324 k-points): from 11 s (bands at 8 k-points) to 92 s (bands at 87 k-points) on 16 vCPUs, summing to 9.9 min.", "Gaussian-process model of a hybrid's correction to the bands, 3 runs: 1 s each on 4 vCPUs (AMD EPYC), summing to 3 s.", "HSE06+SOC single point with band energies, 3 runs (18 atoms, 32 k-points, light settings): from 72 s to 3.8 min (both of those: bands at 9 k-points) on 16 vCPUs, summing to 8.1 min.", "BoltzTraP2, band interpolation and Boltzmann transport (18 atoms, 6 bands, 729 irreducible k-points): 19 s on 4 vCPUs (AMD EPYC).", "BoltzTraP2, band interpolation and search for valleys (18 atoms, 6 bands, 729 irreducible k-points): 17 s on 4 vCPUs (AMD EPYC).", "Together these used 4.8 vCPU-hours."]}}